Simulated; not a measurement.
{"formula": "Nb3Cr3C", "space_group": "Fd-3m", "property": "surface energy and work function", "of": {"face": "(1 0 0)", "terminations": ["Nb, with 2 Cr at 0.24 Å beneath it as cut", "4 Nb, with Nb at 0.66 Å beneath it as cut"]}, "method": {"name": "r²SCAN on a slab", "program": "dft", "known_error": "In our r²SCAN tests, work functions were 0.2 eV too low on average and up to 0.7 (37 faces of 16 crystals), and five elements' mean surface energies within 21% of measurement; compounds' are untested."}, "notes": ["The slab has no spin, so any moment that Cr would take up at the face is left out.", "The surface stress is rough: in our test on one face of a metal, it went from 0.8 to 1.9 N/m with the mesh and the thickness.", "The cut breaks 30.3 Nb–Cr (2.80 to 2.93 Å), 18.2 Nb–Nb (3.02 to 3.13 Å), 12.1 Cr–Cr (2.46 to 2.55 Å) and 6.1 Nb–C (2.18 Å) bonds per nm², for the two new faces together.", "The slab's two sides differ, so its energy and stress are their means, and any pair of numbers is in the order of the terminations.", "The slab is bare and stoichiometric. A learned potential (PET-OMat) chose its cut and starting positions, from which r²SCAN relaxed it, with its middle held. A reconstruction may have been missed, and no other thickness was tried.", "The remaining notes are on the crystal's structure and ground state.", "r²SCAN puts the magnetic metals Cr, Fe and Co too low in energy beside many of their compounds, so one that has been made can seem unstable, most of all where that element is among its competing phases."], "values": {"mean_surface_energy_J_per_m2": 3.38, "work_function_eV": [3.96, 3.62], "mean_tensile_surface_stress_averaged_over_directions_N_per_m": 1.9, "outer_atoms_move_out_from_slab_middle_A": [{"Nb": -0.17}, {"Nb": -0.23}]}, "structure": {"origin_choice": 2, "cell": {"a": 11.498}, "sites": [["Nb", "48f", 0.4326, 0.125, 0.125], ["Cr", "16c", 0, 0, 0], ["Cr", "32e", 0.2034, 0.2034, 0.2034], ["C", "16d", 0.5, 0.5, 0.5]], "relaxed_in": "r²SCAN", "starting_structure": "a calculated one from the Materials Project", "slab": {"atoms": 56, "thickness_A": 11.5, "surface_cell": {"a": 8.13, "b": 8.13, "gamma": 90.0}}}, "ground_state": {"method": "r²SCAN", "program": "dft", "energy_above_hull_meV_per_atom": 139, "magnetic_order": "none"}, "notes_on_the_results": {"notes": ["Relaxing forms new Cr–Cr bonds of 1.78 Å in place of severed ones.", "Another cut of this face gives 3.4 J/m², as the mean of its two sides.", "Another cut of this face gives 3.42 J/m²."]}, "run_times": {"this_property": ["The learned potential PET-OMat, first guess at the structure, which DFT may not use (28 atoms): 7 s on 4 vCPUs (AMD EPYC).", "The learned potential PET-OMat, screening and relaxations of candidate slabs, 4 runs: from 71 s to 3.6 min (both of those: at most 112 atoms, 1 face) on 16 vCPUs, summing to 9.5 min.", "r²SCAN relaxation in a fixed cell (56 atoms, 25 k-points, cell with vacuum, 8 steps): 4.2 min on 4 vCPUs (AMD EPYC 9R45).", "r²SCAN relaxation in a fixed cell (84 atoms, 20 k-points, cell with vacuum, 10 steps): 3.6 min on 16 vCPUs (AMD EPYC).", "r²SCAN single point, 2 runs (cell with vacuum): 51 s (56 atoms, 49 k-points) and 91 s (84 atoms, 35 k-points) on 16 vCPUs (AMD EPYC).", "r²SCAN single point, 2 runs (28 atoms): 2.5 min (490 k-points) and 5.0 min (560 k-points) on 4 vCPUs.", "r²SCAN relaxation in a fixed cell, 4 runs (cell with vacuum): from 1.7 min (56 atoms, 25 k-points, 7 steps) to 7.6 min (84 atoms, 20 k-points, 11 steps) on 16 vCPUs (AMD EPYC), summing to 13 min.", "r²SCAN single point, 5 runs: from 75 s (56 atoms, 49 k-points, cell with vacuum) to 2.9 min (84 atoms, 35 k-points, cell with vacuum) on 16 vCPUs (AMD EPYC), summing to 8.6 min.", "Together these used 11 vCPU-hours.", "These runs were for 6 cuts of its faces together."]}}